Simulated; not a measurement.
{"formula": "CePrGeBr2", "space_group": "P3m1", "property": "electric field gradients and quadrupole couplings", "method": {"name": "r²SCAN+rVV10", "program": "our DFT code", "known_error": "In our tests on 74 crystals, none a known magnet or with a U, 83 quadrupole couplings lay typically 10% from the measured ones, but small ones can be far off, and in four salts with nearly degenerate d orbitals Fe's Mössbauer splittings were mostly 1.6 to 3 times too large."}, "notes": ["The gradients are for atoms at rest. Vzz is the tensor's principal value of largest size. A coupling is the size of eQVzz/h, for the isotope's tabulated quadrupole moment Q (Stone, IAEA, INDC(NDS)-0833, 2021). A site's number counts its element's sites in the structure's order.", "Spin–orbit coupling is left out, which can move the gradients at and beside Ce. In our tests it moved some heavy elements' by next to nothing, and Bi's in Bi₂Se₃ by over half.", "The gradients are those of the magnetic state, whose order, uneven filling of the orbitals or slight distortion can give a site a gradient or an asymmetry that the structure's symmetry forbids. Where it makes a site's atoms differ, the largest is given. An NQR line leaves out the hyperfine field of that order, which would split it.", "Any hyperfine field from the 4f moments of Pr is left out.", "The remaining notes are on the crystal's structure and ground state.", "Pr is calculated as trivalent, with its 4f electrons held in the core, so their moment and levels are left out. Its PAW file is pslibrary's, regenerated with an added f projector that was set by agreement with VASP.", "r²SCAN leaves the 4f electron of trivalent Ce at the Fermi level, which can make an insulator a metal. A partly filled 4f shell has several states in r²SCAN, and a calculation can end in one that is up to 0.1 eV per atom above the lowest.", "Beside the open 4f shell of trivalent Ce, Eu or Yb, the gap in r²SCAN+rVV10 usually opens at the 4f levels, and was 4 to 8 times too narrow in our tests on five oxides.", "r²SCAN+rVV10 can choose the wrong magnetic order, or give one to a crystal that really has none."], "caution": "The crystal's structure or ground state is in some doubt; see the notes after the results.", "values": {"sites": {"Ce": {"Vzz_1e21_V_per_m2": null}, "Pr": {"Vzz_1e21_V_per_m2": null}, "Ge": {"Vzz_1e21_V_per_m2": -0.74, "asymmetry": 0.16, "isotope": "73Ge", "quadrupole_coupling_size_MHz": 3.5, "highest_NQR_line_MHz": 0.582}, "Br1": {"Vzz_1e21_V_per_m2": -1.87, "asymmetry": 0.0, "Vzz_axis": "along c", "isotope": "79Br", "quadrupole_coupling_size_MHz": 13.9, "highest_NQR_line_MHz": 6.97}, "Br2": {"Vzz_1e21_V_per_m2": -1.85, "asymmetry": 0.01, "Vzz_axis": "along c", "isotope": "79Br", "quadrupole_coupling_size_MHz": 13.8, "highest_NQR_line_MHz": 6.91}}}, "structure": {"cell": {"a": 4.331, "c": 9.897}, "sites": [["Ce", "1a", 0, 0, 0], ["Pr", "1b", "1/3", "2/3", 0.3403], ["Ge", "1c", "2/3", "1/3", 0.1694], ["Br", "1a", 0, 0, 0.52], ["Br", "1b", "1/3", "2/3", 0.8229]], "relaxed_in": "r²SCAN+rVV10", "starting_structure": "a calculated one from the Open Quantum Materials Database"}, "ground_state": {"method": "r²SCAN+rVV10", "program": "our DFT code", "energy_above_hull_meV_per_atom": 0, "magnetic_order_without_the_4f_moments_of_Pr": "antiferromagnetic", "kind_of_order_is_decided_in_this_method": false}, "notes_on_the_results": {"notes": ["In 10²¹ V/m², Vzz comes out as +2.02 (asymmetry 0.09) at Ce. That isn't given as a value, since the f shell may be partly filled, and this calculation can't be relied on for which of its orbitals are filled.", "In 10²¹ V/m², Vzz comes out as +1.18 (asymmetry 0.01) at Pr. That isn't given as a value, since the 4f electrons are frozen as a round shell, which leaves out their own gradient.", "By Löwdin's projections, Br1's p orbital along the axis of Vzz holds 1.81 electrons, and the two across it 1.80 each on average; Br2's p orbital along the axis of Vzz holds 1.80 electrons, and the two across it 1.78 each on average. These counts move charge from anions to cations, so they compare only between sites with like neighbours, and to about 0.03 electron. In our tests an imbalance of under 0.2 electron followed the gradient poorly.", "The remaining notes are on the crystal's structure and ground state.", "The magnetic order is undecided, since the lowest states are too close to rank with confidence.", "An earlier run with moments ended about 56 meV per atom below the ground state that is given, in a state of the electrons that the final runs didn't find again. So the crystal's energy is probably too high by about that, and the differences between its magnetic orders are in doubt."]}, "run_times": {"this_property": ["Our DFT code, r²SCAN+rVV10 single point with electric field gradients (10 atoms, 135 k-points, spin-polarised): 45 s on 16 vCPUs (AMD EPYC).", "Our DFT code, r²SCAN+rVV10 single point (10 atoms, 135 k-points, spin-polarised): 2.6 min on 16 vCPUs (Intel Xeon).", "Together these used 54 vCPU-minutes."]}}